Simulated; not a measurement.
{"formula": "Cu2HgSiS4", "space_group": "Pmn2_1", "property": "band gap", "method": {"name": "HSE06, without phonons or spin–orbit coupling, but for the values that name the coupling", "program": "dft", "known_error": "In our tests on 80 compounds of Cu or Ag, HSE06 missed the measured gap by 0.35 eV on average, and was usually too narrow."}, "notes": ["The change that spin–orbit coupling makes to the gap is from HSE06 made self-consistent with it."], "values": {"band_gap_eV": 1.64, "gap_type": "direct", "valence_top_at": "Γ", "conduction_bottom_at": "Γ", "least_direct_gap_eV": 1.64, "band_gap_with_spin_orbit_eV": 1.64, "least_direct_gap_with_spin_orbit_eV": 1.64}, "structure": {"cell": {"a": 7.611, "b": 6.447, "c": 6.267}, "sites": [["Cu", "4b", 0.2489, 0.1734, 0], ["Hg", "2a", 0, 0.3479, 0.4949], ["Si", "2a", 0, 0.6812, 0.0056], ["S", "2a", 0, 0.3575, 0.0894], ["S", "2a", 0, 0.7117, 0.6648], ["S", "4b", 0.2228, 0.8407, 0.1362]], "relaxed_in": "r²SCAN", "starting_structure": "a calculated one from the Materials Project"}, "ground_state": {"method": "r²SCAN", "program": "dft", "energy_above_hull_meV_per_atom": 0, "band_gap_eV": 0.74, "band_gap_with_spin_orbit_eV": 0.73, "magnetic_order": "none"}, "run_times": {"this_property": ["HSE06 single point with band energies (16 atoms, 54 k-points, bands at 2 k-points): 1.7 min on 16 vCPUs (AMD EPYC).", "HSE06 single point (16 atoms, 3×3×3 k-mesh): 1.7 min on 16 vCPUs (Intel Xeon).", "HSE06+SOC single point (16 atoms, 3×3×3 k-mesh): 9.3 min on 16 vCPUs (Intel Xeon).", "Together these used 3.4 vCPU-hours."]}}